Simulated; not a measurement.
{"formula": "C12H21NO", "space_group": "P-1", "property": "effective masses", "method": {"name": "r²SCAN+rVV10 without spin–orbit coupling or phonons, as the bare bands' conductivity masses, averaged over each edge's carriers at 300 K", "program": "The DFT code and BoltzTraP2 26.3.1"}, "notes": ["A carrier's mass is the harmonic mean over directions.", "The distance to the next band is the least at one k-point, among the states within 0.1 eV of the edge.", "A density-of-states mass gives the effective density of states at 300 K, and can lie under the conductivity mass where a band isn't parabolic.", "Values are capped at 50 mₑ. A heavier mass is only rough, and the interpolation's noise can make it far too light.", "Coordinates of k are in the reciprocal axes of the conventional cell.", "The remaining notes are on the crystal's structure and ground state.", "In a crystal of molecules, the gap in r²SCAN+rVV10 was typically 35 to 45% narrower than by G₀W₀ in our tests."], "structure": {"cell": {"a": 5.86, "b": 7.338, "c": 13.286, "alpha": 89.22, "beta": 86.91, "gamma": 76.51}, "sites": [["C", "2i", 0.0486, 0.0843, 0.2414], ["C", "2i", 0.0592, 0.7584, 0.1766], ["C", "2i", 0.0865, 0.0418, 0.8116], ["C", "2i", 0.1238, 0.7397, 0.7378], ["C", "2i", 0.1291, -0.0028, 0.3457], ["C", "2i", 0.122, 0.676, 0.2797], ["C", "2i", 0.184, 0.2254, 0.0744], ["C", "2i", 0.2528, 0.128, 0.174], ["C", "2i", 0.2678, 0.1148, 0.3999], ["C", "2i", 0.2603, 0.7887, 0.3383], ["C", "2i", 0.2976, 0.7026, 0.4431], ["C", "2i", 0.3954, 0.278, 0.0203], ["H", "2i", -0.0395, 0.6704, 0.324], ["H", "2i", 0.0341, 1.0016, 0.6093], ["H", "2i", 0.0432, 0.3249, 0.8609], ["H", "2i", 0.0428, 0.3515, 0.0874], ["H", "2i", 0.1423, 0.979, 0.8839], ["H", "2i", 0.1139, 0.1341, 0.0262], ["H", "2i", 0.1312, 0.715, 0.4866], ["H", "2i", 0.1859, 0.2644, 0.3949], ["H", "2i", 0.2188, 0.7532, 0.1289], ["H", "2i", 0.2462, 0.045, 0.7658], ["H", "2i", 0.2273, 0.5319, 0.2731], ["H", "2i", 0.2769, 0.0788, 0.4798], ["H", "2i", 0.3412, 0.2153, 0.2167], ["H", "2i", 0.3526, 0.3455, 0.9477], ["H", "2i", 0.3813, -0.0042, 0.1605], ["H", "2i", 0.4123, 0.7674, 0.4851], ["H", "2i", 0.3811, 0.5538, 0.4351], ["H", "2i", 0.4473, 0.0919, 0.3677], ["H", "2i", 0.464, 0.3737, 0.0662], ["H", "2i", 0.4323, 0.3505, 0.7151], ["H", "2i", 0.5375, 0.1535, 0.0061], ["O", "2i", 0.4838, 0.7808, 0.2873], ["N", "2i", 0.2664, 0.6036, 0.723]], "relaxed_in": "r²SCAN+rVV10", "starting_structure": "a measured one from the Crystallography Open Database"}, "values": {"electron_mass_mₑ": 3.6, "electron_masses_by_direction_mₑ": {"at 2° from [1−10]": 2.0, "at 11° from [110]": 3.1, "normal to the ab plane": "over 50"}, "electron_density_of_states_mass_mₑ": 3.8, "effective_density_of_conduction_states_at_300_K_per_cm3": 1.8e+20, "conduction_bottom_at": "Γ", "distance_to_the_next_conduction_band_eV": 0.08, "hole_mass_mₑ": 17, "hole_masses_by_direction_mₑ": {"at 2° from a": 6.6, "at 3° from the normal to the ab plane": 45, "at 3° from the normal to the ac plane": "over 50"}, "hole_density_of_states_mass_mₑ": 14, "effective_density_of_valence_states_at_300_K_per_cm3": 1.3e+21, "valence_top_at": "zone-boundary point k = (0, 0.5, 0.5)", "distance_to_the_next_valence_band_eV": 0.0}, "ground_state": {"method": "r²SCAN+rVV10", "program": "dft", "energy_above_hull_meV_per_atom": 98, "magnetic_order": "none"}, "notes_on_the_results": {"notes": ["Electrons, whose edge lies at Γ: 1.97 mₑ at 2° from [1−10], 3.10 at 11° from [110] and 230 normal to the ab plane, with a harmonic mean of 3.59. Their density-of-states mass, with all bands and valleys, is 3.78 mₑ. At the edge's own wavevector, the next band lies 0.18 eV higher. Among the states within 0.1 eV of the edge, that vertical distance falls to about 0.08 eV.", "Holes, whose edge lies at the zone-boundary point k = (0, 0.5, 0.5): 6.59 mₑ at 2° from a, 45.3 at 3° from the normal to the ab plane and 140 at 3° from the normal to the ac plane, with a harmonic mean of 16.6. Their density-of-states mass, with all bands and valleys, is 14.1 mₑ. At the edge's own wavevector, the next band lies 0.02 eV lower. Among the states within 0.1 eV of the edge, that vertical distance falls to zero.", "The remaining notes are on the crystal's structure and ground state.", "Its volume ends 8% smaller than in the measured structure from which it began. The calculation leaves out thermal and zero-point expansion."], "on_the_method": {"known_error": "We have no test on crystals of molecules or on bands as narrow as its electrons' and holes', whose masses depend strongly on the functional, and whose real carriers often hop as small polarons."}}, "run_times": {"this_property": ["r²SCAN+rVV10 single point with band energies, 5 runs (70 atoms, 18 k-points): from 7 s (bands at 1 k-point) to 78 s (bands at 320 k-points) on 16 vCPUs (Intel Xeon), summing to 3.6 min.", "BoltzTraP2, band interpolation and Boltzmann transport (70 atoms, 7 bands, 263 irreducible k-points): 3 s on 4 vCPUs (AMD EPYC).", "Together these used 58 vCPU-minutes."]}}